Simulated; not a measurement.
{"film": "amorphous In₂O₃", "gas": "O₂", "method": "Plane-wave PAW DFT in VASP 6.6.1, at Γ, in fixed periodic cells with one neutral molecule or atom of the gas. The learned potential PET-MAD-S 1.6, with D3, proposed the sites and paths, and chose the optimiser's steps. It knows no spin, so it was shown N₂ in place of O₂. The search can therefore miss places where O₂ takes an electron from the film or reacts with it. Any structure here was then relaxed on r²SCAN+rVV10's own forces, with a cutoff of 400 eV and VASP's standard PAW datasets for most non-metals. Those settings also gave the vibrations, and leave multiple bonds such as N₂'s about 1% too long. Energies are single points at those structures, with more accurate datasets and a cutoff of 600 eV, in r²SCAN+rVV10, rev-vdW-DF2, PBE0-D3(BJ) and r²SCAN. The last lacks long-range dispersion, and any of them may prefer another site or path than the first's. O₂ is held in its triplet. Energies have no zero-point or thermal term, unless they say so.", "cells": "The film is modelled by 6 periodic cells, with no surface, which were chosen from 8 for a low energy and a wide gap. First the learned potential PET-MAD-S 1.6 quenched them from the melt at a median of about 60 K/ps, with springs to keep hot anions from pairing. r²SCAN, in an earlier build of our DFT code, then aged each by keeping whichever of over 100 local disturbances lowered it, and r²SCAN+rVV10 relaxed it to zero stress. This case tried 5 of them, with their atoms relaxed again in VASP.", "check_against_measurements": "This case has no verdict of its own. r²SCAN+rVV10's medians, with zero-point energy, were compared with measurements by marks that were set beforehand. Plain, melt-quenched amorphous SiO₂ passes, against silica glass. For He, Ne, H₂, O₂, Ar and N₂ the barriers to diffusion are off by 0.11 eV (14%) on average, and the permeabilities, at 200 to 1,000 °C, by a factor of 5. With Kr too, the permeabilities' activation energies are off by 0.16 eV (19%). Ar's barriers are too high, and O₂'s and N₂'s too low. SiO₂ of ordinary density that was built by bond switching is too open: its permeabilities are about 30 times too high, and their activation energies just miss their mark of 25%. A looser set of four barriers to diffusion, whose real films may differ from these cells, is off by 44%, and misses its mark of 35%. He's in amorphous ZrSiO₄ is within 1%, and water's is too low by under 10% in SiO₂ and by about a quarter in porous SiCOH, but H₂'s in hydrogenated carbon is six times too high. Against membranes that probably have pores or defects, with no mark, the activation energies of He and H₂ in SiC:H are six to eight times too high, and in the most methylated SiCOH, He's is about 20% too high and CO₂'s a third of the measured one. So a deposited film may pass a gas far more easily than these cells do.", "known_errors": "These are of the barrier to permeation in r²SCAN+rVV10, with percentages of the values' mean size. A case's cells scatter by 0.42 eV (37%) on average, as a standard deviation, so a median of five is itself rough. In cells of 22 films, nearly all of light elements, eight k-points or single points in a second code (our DFT code) each moved it by under 0.01 eV (under 1%) on average. Relaxing at the final settings moved it by 0.02 eV (1%), mostly through one cell that fell by a fifth. In the learned potential, eight copies of the cell with one molecule lowered it by 0.04 eV (3%) on average, and by up to 0.12 eV, in the 20 that converged. A harder search from another seed gave the same value, to 0.03 eV, in 24 of 28 cells, a lower one in two, a higher one in one, and no path in one. ", "film_alone": {"atoms_in_a_cell": {"In": 42, "O": 63}, "density_g_per_cm3": 7.03, "median_gap_at_Γ_eV": {"r²SCAN+rVV10": 1.13, "rev-vdW-DF2": 0.66, "PBE0-D3(BJ)": 2.84, "r²SCAN": 1.17}}, "definitions": "A cell's path is the lowest that was found on which the gas can go on without end, in any one direction, through the periodic film. A window is a narrow place between two voids, and a top is a maximum of the energy along a path. The barrier to permeation is the highest top's energy minus the free gas's, and is negative where the whole path lies below that. The barrier to diffusion is that top's energy minus the cell's lowest site's, for a gas that has come to equilibrium among the sites. The gas has to stay whole, with no new covalent bond, though it may bind to a metal's ion, and H₂O, NH₃, HF and H₂ to any cation. Nothing here includes pinholes, cracks, grain boundaries, pores wider than a cell or transport after a reaction, any of which can carry far more in a real film. The potential searched the windows, dropping any hop in which the gas reacts, and it alone shows that a path joins up. DFT converged those of its tops that could be the highest, and their rivals, and then relaxed to both sides of the highest. A ring is a loop of the film's bonds at that top. The gas is followed in straight lines from the top to the minima on both sides, and may cross the smallest ring well before or after the top, which counts only if that ring is still whole. A larger ring is also named if one was found around the gas at the top. A top's lowest vibration is taken for the one along the path, and is left out. The gas's vibrations are harmonic, with the film held. One whose force constant is negative or under 0.05 eV/Å² is listed as soft, and is raised to that wherever it's used. The film's strain energy is that of its atoms as they stand, with the gas taken away, minus the relaxed film's. Two of the film's atoms count as bonded up to 0.33 Å beyond their covalent radii's sum, but not a metal to a metal, Si or Ge, nor two cations that only share an edge. A bond is listed as broken or made only if their distance also changes by more than 0.5 Å.", "cells_with_a_value": 5, "doubts": ["Some of these results are doubtful; see the notes after them."], "median_barrier_to_permeation_eV": {"r²SCAN+rVV10": 3.65, "rev-vdW-DF2": 3.77, "PBE0-D3(BJ)": 4.38, "r²SCAN": 4.01}, "methods_with_dispersion_agree_on_that": {"on_the_sign": true, "spread_eV": 0.73, "as_a_percent_of_r²SCAN+rVV10's": 20}, "median_barrier_to_diffusion_eV": {"r²SCAN+rVV10": 2.39, "rev-vdW-DF2": 2.33, "PBE0-D3(BJ)": 2.44, "r²SCAN": 2.37}, "r²SCAN+rVV10's_medians_with_the_gas's_zero-point_energy_eV": {"permeation": 3.71, "diffusion": 2.4}, "rough_permeability": {"about": "By transition-state theory at each cell's highest top alone: (kT/h) × (q_top/q_gas) × exp(−E/kT) × L²/(3V) ÷ RT. E is the barrier to permeation with no zero-point energy, L the path's repeat and V the cell's volume. q_top is the partition function of the gas's vibrations there, less the lowest, and q_gas the free ideal gas's in a unit volume, both from the bottoms of their wells. Every method takes r²SCAN+rVV10's vibrations. For a dilute gas, the flux through a film is this times the difference in pressure, divided by the thickness. It leaves out other paths and tops, tunnelling, the film's own motion and any change in the film on heating. It's therefore uncertain by a power of ten at best, and by many where the barrier is high, the film is cold or the cells differ.", "median_log10_of_mol_per_m_s_Pa": {"25 °C": {"r²SCAN+rVV10": -78.5, "rev-vdW-DF2": -80.4, "PBE0-D3(BJ)": -90.5, "r²SCAN": -84.5}, "200 °C": {"r²SCAN+rVV10": -55.4, "rev-vdW-DF2": -56.6, "PBE0-D3(BJ)": -62.9, "r²SCAN": -59.2}, "400 °C": {"r²SCAN+rVV10": -43.6, "rev-vdW-DF2": -44.5, "PBE0-D3(BJ)": -48.9, "r²SCAN": -46.3}}, "r²SCAN+rVV10's_in_each_cell": {"25 °C": [-88.0, -82.1, -78.5, -77.9, -57.3], "200 °C": [-61.4, -57.8, -55.4, -55.0, -42.0], "400 °C": [-47.8, -45.3, -43.6, -43.3, -34.1]}}, "by_cell": {"cell 1": {"search": "The potential tried 73 windows and relaxed 240 hops among 102 sites, in 91,265 force calls. The path repeats after 10.8 Å. DFT was run at 2 of its 17 tops, and at 3 of rival paths.", "highest_top": {"energy_above_the_free_gas_eV": {"r²SCAN+rVV10": 4.22, "rev-vdW-DF2": 4.33, "PBE0-D3(BJ)": 4.8, "r²SCAN": 4.58}, "r²SCAN+rVV10": {"it_is": "a converged saddle", "zero-point_energy_above_the_free_gas's_eV": 0.05, "gas's_wavenumbers_per_cm": [220, 310, 340, 400, 1220], "gas's_bonds_Å": [1.294], "nearest_contacts_Å": "O···O 2.08, O···In 2.22, O···In 2.31, O···O 2.35, O···In 2.37, O···O 2.44", "gas's_Bader_charge": -0.57, "gas's_share_of_its_free_spin": 0.68, "from_its_centre_to_the_untouched_film's_nearest_atom_Å": 1.74, "film's_largest_move_Å": "O 1.14", "film's_strain_energy_eV": 2.86, "part_of_that_which_stays_once_the_film_is_relaxed_without_the_gas_eV": 0.17, "film's_bonds_changed": {"broken": {"In–O": 6}, "made": {"In–O": 5}}, "gas's_atoms_from_its_centre_Å": "O -0.55 -0.26 -0.22; O 0.55 0.26 0.22", "film's_atoms_within_4_Å_of_that_centre": "In 0.93 -1.15 1.90; In -0.10 0.36 -2.40; O 0.86 2.32 0.25; O -1.58 0.29 1.91; O 1.99 -1.77 0.23; O -0.47 -1.84 -1.96; O -1.31 1.81 -1.57; In -2.57 0.93 0.13; O 1.96 0.45 -2.02; O -0.81 -2.52 1.46; O 1.45 0.81 2.55; In -1.93 -2.53 -0.40; In -0.47 1.97 2.52; O -2.95 -0.86 -1.04; In 1.20 -2.95 -1.36; In 2.61 2.01 1.24; O -1.79 2.86 1.05; In 3.41 -0.72 -1.02; In -0.55 3.61 -0.48; In -1.88 -1.39 3.10; O 3.88 0.58 0.57"}}, "barrier_to_diffusion_eV": {"r²SCAN+rVV10": 2.42, "rev-vdW-DF2": 2.33, "PBE0-D3(BJ)": 2.55, "r²SCAN": 2.43}, "the_step_across_that_top_in_r²SCAN+rVV10": {"gas's_move_Å": 0.2, "film's_largest_move_Å": 1.9, "top_above_the_minima_on_its_two_sides,_at_the_relaxations'_settings_eV": [1.11, 0.64]}}, "cell 2": {"search": "The potential tried 75 windows and relaxed 169 hops among 91 sites, in 83,209 force calls. The path repeats after 11.1 Å. DFT was run at 2 of its 8 tops, and at 3 of rival paths. It found a dip beside the highest, and so searched on beyond that.", "highest_top": {"energy_above_the_free_gas_eV": {"r²SCAN+rVV10": 3.86, "rev-vdW-DF2": 3.99, "PBE0-D3(BJ)": 4.39, "r²SCAN": 4.22}, "r²SCAN+rVV10": {"it_is": "a converged saddle", "zero-point_energy_above_the_free_gas's_eV": 0.06, "gas's_wavenumbers_per_cm": [300, 320, 390, 470, 1090], "gas's_bonds_Å": [1.318], "nearest_contacts_Å": "O···O 2.11, O···In 2.18, O···O 2.31, O···O 2.35, O···In 2.38, O···In 2.41", "gas's_Bader_charge": -0.59, "gas's_share_of_its_free_spin": 0.66, "from_its_centre_to_the_untouched_film's_nearest_atom_Å": 1.67, "film's_largest_move_Å": "O 1.15", "film's_strain_energy_eV": 2.18, "film's_bonds_changed": {"broken": {"In–O": 3}, "made": {"In–O": 2}}, "gas's_atoms_from_its_centre_Å": "O 0.21 0.48 0.40; O -0.21 -0.48 -0.40", "film's_atoms_within_4_Å_of_that_centre": "O 0.98 1.79 -1.06; In 1.99 -1.05 0.82; In 0.30 0.25 -2.39; O 0.22 -1.29 2.05; O 1.87 -1.11 -1.18; In -1.52 0.13 2.03; O -2.21 -1.34 0.49; O -1.87 1.84 0.81; O -1.92 -0.08 -2.20; O 2.71 0.72 1.57; In -0.92 -2.86 1.17; In -0.43 3.21 -0.28; In -3.01 1.20 -0.86; In 2.58 2.33 0.17; O -1.65 2.69 -1.97; In -2.62 -2.05 -1.66; O -0.85 1.40 3.44; O 1.02 3.45 1.32"}}, "barrier_to_diffusion_eV": {"r²SCAN+rVV10": 2.39, "rev-vdW-DF2": 2.35, "PBE0-D3(BJ)": 2.44, "r²SCAN": 2.37}, "the_step_across_that_top_in_r²SCAN+rVV10": {"gas's_move_Å": 1.5, "film's_largest_move_Å": 1.3, "smallest_ring_found_that_the_gas_passes_through": "In₄O₄", "top_above_the_minima_on_its_two_sides,_at_the_relaxations'_settings_eV": [0.71, 0.22]}}, "cell 3": {"search": "The potential tried 70 windows and relaxed 164 hops among 105 sites, in 69,095 force calls. The path repeats after 11.0 Å. DFT was run at 5 of its 19 tops, and at 0 of rival paths.", "highest_top": {"energy_above_the_free_gas_eV": {"r²SCAN+rVV10": 3.65, "rev-vdW-DF2": 3.77, "PBE0-D3(BJ)": 4.12, "r²SCAN": 4.01}, "r²SCAN+rVV10": {"it_is": "a converged saddle", "zero-point_energy_above_the_free_gas's_eV": 0.06, "gas's_wavenumbers_per_cm": [250, 290, 340, 380, 1280], "gas's_bonds_Å": [1.277], "nearest_contacts_Å": "O···O 2.15, O···In 2.30, O···O 2.35, O···O 2.36, O···In 2.46, O···O 2.51", "gas's_Bader_charge": -0.41, "gas's_share_of_its_free_spin": 0.79, "from_its_centre_to_the_untouched_film's_nearest_atom_Å": 1.33, "film's_largest_move_Å": "In 1.08", "film's_strain_energy_eV": 1.91, "film's_bonds_changed": {"broken": {"In–O": 4}, "made": {"In–O": 2}}, "gas's_atoms_from_its_centre_Å": "O 0.34 0.12 0.52; O -0.34 -0.12 -0.52", "film's_atoms_within_4_Å_of_that_centre": "O -0.96 -2.11 -0.01; In 2.20 0.36 -0.82; In -1.87 1.00 1.12; O 2.06 -1.48 0.23; O 1.16 2.21 -0.75; O -1.96 1.54 -0.93; O -1.16 -0.61 2.40; O 1.19 -0.81 -2.40; O -0.18 1.88 2.23; In -0.07 -2.49 -1.83; In 0.68 -2.76 1.24; In 0.55 0.19 3.29; In -0.38 2.80 -1.95; In 1.38 2.97 1.29; O 3.01 1.54 1.07; In -2.94 -2.00 0.40; O -1.66 -1.26 -3.02; O -3.59 -0.12 1.17; O 1.03 -1.93 3.23"}}, "barrier_to_diffusion_eV": {"r²SCAN+rVV10": 2.13, "rev-vdW-DF2": 2.07, "PBE0-D3(BJ)": 2.15, "r²SCAN": 2.13}, "the_step_across_that_top_in_r²SCAN+rVV10": {"gas's_move_Å": 2.1, "film's_largest_move_Å": 1.7, "smallest_ring_found_that_the_gas_passes_through": "In₅O₅", "top_above_the_minima_on_its_two_sides,_at_the_relaxations'_settings_eV": [1.11, 0.54]}}, "cell 4": {"search": "The potential tried 70 windows and relaxed 102 hops among 82 sites, in 67,146 force calls. The path repeats after 11.1 Å. DFT was run at 1 of its 8 tops, and at 5 of rival paths.", "highest_top": {"energy_above_the_free_gas_eV": {"r²SCAN+rVV10": 3.64, "rev-vdW-DF2": 3.61, "PBE0-D3(BJ)": 4.38, "r²SCAN": 4.0}, "r²SCAN+rVV10": {"it_is": "a converged saddle", "zero-point_energy_above_the_free_gas's_eV": 0.04, "gas's_wavenumbers_per_cm": [230, 280, 300, 360, 1120], "gas's_bonds_Å": [1.294], "nearest_contacts_Å": "O···O 2.22, O···In 2.26, O···O 2.32, O···O 2.39, O···In 2.39, O···In 2.50", "gas's_Bader_charge": -0.41, "gas's_share_of_its_free_spin": 0.78, "from_its_centre_to_the_untouched_film's_nearest_atom_Å": 1.35, "film's_largest_move_Å": "O 1.26", "film's_strain_energy_eV": 2.03, "film's_bonds_changed": {"broken": {"In–O": 2}, "made": {"In–O": 3}}, "gas's_atoms_from_its_centre_Å": "O 0.44 0.13 -0.46; O -0.44 -0.13 0.46", "film's_atoms_within_4_Å_of_that_centre": "O 1.41 0.20 1.82; O 0.36 -1.94 -1.26; O -1.85 0.89 -1.17; In -1.15 2.01 0.52; In 1.66 -1.59 0.66; In -0.82 -0.46 -2.54; O 0.68 2.77 -0.15; O 0.52 1.24 -3.07; O -2.27 1.30 2.15; In -0.01 0.47 3.37; O 3.25 -1.21 -0.93; In 1.68 2.62 -1.94; O -0.01 2.58 2.69; O 0.79 -2.83 2.33; In -1.09 -3.54 -1.35"}}, "barrier_to_diffusion_eV": {"r²SCAN+rVV10": 3.39, "rev-vdW-DF2": 3.17, "PBE0-D3(BJ)": 3.79, "r²SCAN": 3.41}, "the_step_across_that_top_in_r²SCAN+rVV10": {"gas's_move_Å": 4.7, "film's_largest_move_Å": 0.9, "smallest_ring_found_that_the_gas_passes_through": "In₅O₅", "top_above_the_minima_on_its_two_sides,_at_the_relaxations'_settings_eV": [2.78, 3.19]}}, "cell 5": {"search": "The potential tried 72 windows and relaxed 151 hops among 82 sites, in 81,794 force calls. The path repeats after 11.4 Å. DFT was run at 2 of its 12 tops, and at 3 of rival paths.", "highest_top": {"energy_above_the_free_gas_eV": {"r²SCAN+rVV10": 2.43, "rev-vdW-DF2": 2.53, "PBE0-D3(BJ)": 3.2, "r²SCAN": 2.78}, "r²SCAN+rVV10": {"it_is": "a converged saddle", "zero-point_energy_above_the_free_gas's_eV": 0.03, "gas's_wavenumbers_per_cm": [230, 230, 340, 380, 980], "gas's_bonds_Å": [1.361], "nearest_contacts_Å": "O···O 2.14, O···In 2.27, O···In 2.37, O···O 2.43, O···O 2.53, O···In 2.60", "gas's_Bader_charge": -0.69, "gas's_share_of_its_free_spin": 0.62, "from_its_centre_to_the_untouched_film's_nearest_atom_Å": 1.06, "film's_largest_move_Å": "O 1.33", "film's_strain_energy_eV": 1.39, "film's_bonds_changed": {"broken": {"In–O": 1}, "made": {"In–O": 1}}, "gas's_atoms_from_its_centre_Å": "O 0.46 0.40 -0.30; O -0.46 -0.40 0.30", "film's_atoms_within_4_Å_of_that_centre": "In -1.64 1.40 -0.43; O 0.77 -1.05 -1.84; In 1.37 -1.87 0.02; O 0.97 -1.32 2.04; In 0.13 0.62 2.61; O -1.14 1.87 1.60; O -0.03 2.80 -0.92; O 1.85 1.71 1.59; In -1.14 -1.39 -2.50; O -2.10 0.48 -2.27; In 3.14 1.12 -0.01; O 3.20 -0.91 0.59; O -3.48 0.29 0.18; O 0.25 -3.58 0.14; O -2.76 -2.17 -1.30; O -1.83 -2.55 2.05; O 3.29 0.34 -1.93; In -3.33 -1.70 0.86; In 1.23 3.67 0.77"}}, "barrier_to_diffusion_eV": {"r²SCAN+rVV10": 2.08, "rev-vdW-DF2": 1.99, "PBE0-D3(BJ)": 2.39, "r²SCAN": 2.08}, "the_step_across_that_top_in_r²SCAN+rVV10": {"gas's_move_Å": 2.6, "film's_largest_move_Å": 0.7, "smallest_ring_found_that_the_gas_passes_through": "In₄O₄", "top_above_the_minima_on_its_two_sides,_at_the_relaxations'_settings_eV": [0.67, 0.11]}}}, "notes_on_the_results": {"doubts": ["The gas broke up or bonded to the film in r²SCAN+rVV10's runs at 3 of 40 sites and tops. Those runs are left out. Many starts force it into tight places, so that share isn't a likelihood. Such a reaction could hold it more tightly, or carry it through in another form. A path also has to go round any hop in which it reacts, which can make the barrier far higher.", "Across cell 1's highest top the gas's centre moves only 0.2 Å, so there it only turns or shifts, and a lower path may avoid that.", "At cell 1's highest top, the gas has taken 0.6 of an electron, so it's partly an ion, which semilocal functionals tend to favour.", "At cell 1's highest top, some of the gas's spin has passed to the film.", "The search in cell 1 stopped at its limit, so a lower path is more likely to have been missed there.", "At cell 1's lowest site, the gas has taken 0.3 of an electron, so it's partly an ion, which semilocal functionals tend to favour.", "At cell 2's highest top, the gas has taken 0.6 of an electron, so it's partly an ion, which semilocal functionals tend to favour.", "At cell 2's highest top, some of the gas's spin has passed to the film.", "In r²SCAN+rVV10 the gas stops in a dip beside cell 2's highest top, and the top beyond that dip wasn't found, so the value is only a lower bound for that path.", "In cell 2, r²SCAN+rVV10 confirmed no saddle at 1 of the path's tops, and slid well aside and below the proposal there, so the value may be too low.", "The search in cell 2 stopped at its limit, so a lower path is more likely to have been missed there.", "At cell 3's highest top, the gas has taken 0.4 of an electron, so it's partly an ion, which semilocal functionals tend to favour.", "At cell 3's highest top, some of the gas's spin has passed to the film.", "In cell 3, r²SCAN+rVV10 confirmed no saddle at 1 of the path's tops, and slid well aside and below the proposal there, so the value may be too low.", "The search in cell 3 stopped at its limit, so a lower path is more likely to have been missed there.", "At cell 3's lowest site, the gas has taken 0.4 of an electron, so it's partly an ion, which semilocal functionals tend to favour.", "At cell 3's lowest site, some of the gas's spin has passed to the film.", "At cell 4's highest top, the gas has taken 0.4 of an electron, so it's partly an ion, which semilocal functionals tend to favour.", "At cell 4's highest top, some of the gas's spin has passed to the film.", "The search in cell 4 stopped at its limit, so a lower path is more likely to have been missed there.", "At cell 5's highest top, the gas has taken 0.7 of an electron, so it's partly an ion, which semilocal functionals tend to favour.", "At cell 5's highest top, some of the gas's spin has passed to the film.", "The search in cell 5 stopped at its limit, so a lower path is more likely to have been missed there."]}, "run_times": ["r²SCAN+rVV10 relaxation and vibrations of the free gas, in VASP (2 atoms): 442 s on 16 vCPUs (AMD EPYC).", "single points in r²SCAN+rVV10, then rev-vdW-DF2, then r²SCAN, then PBE0-D3(BJ), in VASP, 14 runs (2 to 107 atoms): 340 to 26,628 s each on 16 vCPUs (AMD EPYC, Intel Xeon).", "r²SCAN+rVV10 relaxation of the film alone, in VASP, 14 runs (105 atoms): 476 to 4,882 s each on 16 vCPUs (AMD EPYC, Intel Xeon).", "the search for sites and paths with the learned potential PET-MAD-S 1.6, 5 runs (107 atoms): 8,812 to 12,871 s each on 16 vCPUs (AMD EPYC, Intel Xeon).", "r²SCAN+rVV10 relaxation of the gas at a site, in VASP, 14 runs (107 atoms): 1,604 to 5,588 s each on 16 vCPUs (AMD EPYC, Intel Xeon).", "r²SCAN+rVV10 search for the saddle at a top, in VASP, 23 runs (107 atoms): 2,598 to 27,239 s each on 16 vCPUs (AMD EPYC, Intel Xeon).", "r²SCAN+rVV10 relaxations from both sides of the highest top, in VASP, 5 runs (107 atoms): 8,626 to 15,523 s each on 16 vCPUs (AMD EPYC, Intel Xeon).", "single points in r²SCAN+rVV10, in VASP, 10 runs (105 atoms): 713 to 2,055 s each on 16 vCPUs (AMD EPYC, Intel Xeon).", "r²SCAN+rVV10 vibrations of the gas in the held film, in VASP, 10 runs (107 atoms): 3,276 to 5,102 s each on 16 vCPUs (AMD EPYC, Intel Xeon).", "single points in VASP, with no result as it passed its time limit, 2 runs: 28,804 s each on 16 vCPUs (AMD EPYC, Intel Xeon).", "single points in r²SCAN+rVV10, then rev-vdW-DF2, then r²SCAN, then PBE0-D3(BJ), in VASP, 2 runs (107 atoms): 13,296 to 17,623 s each on 32 vCPUs (Intel Xeon).", "a search for the saddle at a top, in VASP, with no result as it passed its time limit, 5 runs: 28,804 s each on 16 vCPUs (AMD EPYC, Intel Xeon).", "r²SCAN+rVV10 search for the saddle at a top, in VASP, 5 runs (107 atoms): 8,534 to 33,402 s each on 32 vCPUs (AMD EPYC, Intel Xeon)."]}